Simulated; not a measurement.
{"formula": "PdPt4InGe", "space_group": "P4/mmm", "property": "orbital make-up of the electronic states", "method": {"name": "r²SCAN, with Löwdin's projections of the states", "program": "our DFT code", "known_error": "In our tests on 61 crystals, our DFT code and VASP agreed within 0.05 eV on a centre and 1 point on a share nine times in ten, but another choice of orbitals often changes a share by 10 to 60% of itself, and typically moves a centre by 0.1 eV, or by 0.3 for an early metal's d and 0.7 for a metal's p."}, "notes": ["Our DFT code projects the states on free atoms' orbitals, made orthogonal by Löwdin's method, and our own script averages over energy, so counts and shares are approximate.", "A shell's centre is the mean energy of the middle 80% of its filled states, over all its element's atoms, and its marks are the means around their 10% and 90% points. Its count includes its share of the bonds, so a formally empty shell has one too.", "Energies are from the Fermi level, and states are counted down to −12 eV, or −17 for In 5s, In 5p, Ge 4s and Ge 4p. A shell may have gaps between its marks, so its centre is a mean and needn't be a level. Weight in a distant band can pull a mark far out, and the centre too.", "Densities of states are of both spins, and are converged to about 5%, except beside narrow peaks and in dips. Those at the Fermi level are averaged over about 0.1 eV, so beside a steep edge they take in its tail.", "The rest of the states lies in shells that aren't named, such as most elements' outer s, or in no orbital, as between the atoms. Most metals' empty p shells aren't projected on, so their neighbours' counts and shares take in part of that weight.", "These states are calculated without spin–orbit coupling, which would split In 5p and Pt 5d."], "values": {"filled_shells": {"Pd 4d": {"electrons_per_atom": 9.3, "centre_eV": -2.61, "lower_mark_eV": -4.8, "upper_mark_eV": -0.8}, "Pt 5d": {"electrons_per_atom": 9.0, "centre_eV": -3.04, "lower_mark_eV": -5.4, "upper_mark_eV": -1.0}, "In 5s": {"electrons_per_atom": 1.1, "centre_eV": -6.47, "lower_mark_eV": -8.3, "upper_mark_eV": -0.9}, "In 5p": {"electrons_per_atom": 2.0, "centre_eV": -4.18, "lower_mark_eV": -6.8, "upper_mark_eV": -1.2}, "Ge 4s": {"electrons_per_atom": 1.4, "centre_eV": -9.89, "lower_mark_eV": -11.3, "upper_mark_eV": -3.2}, "Ge 4p": {"electrons_per_atom": 2.8, "centre_eV": -4.66, "lower_mark_eV": -6.8, "upper_mark_eV": -0.9}}, "states_at_the_fermi_level_per_eV_per_atom": 0.34, "mean_states_per_eV_per_atom_in_ranges_from_the_fermi_level": {"−1.5 to 0 eV": 1.0, "−0.3 to 0 eV": 0.47, "0 to 0.3 eV": 0.26, "0 to 1.5 eV": 0.22}, "shares_at_the_fermi_level_percent": {"Pt 5d": 54, "Ge 4p": 11, "Pd 4d": 10, "In 5s": 6, "In 5p": 6, "Ge 4s": 1, "the rest": 12}, "states_at_the_fermi_level_per_eV_per_atom_of_its_element": {"Pd 4d": 0.25, "Pt 5d": 0.32, "In 5s": 0.14, "In 5p": 0.13, "Ge 4s": 0.032, "Ge 4p": 0.27}}, "structure": {"cell": {"a": 3.991, "c": 7.151}, "sites": [["Pd", "1a", 0, 0, 0], ["Pt", "4i", 0, 0.5, 0.2863], ["In", "1c", 0.5, 0.5, 0], ["Ge", "1b", 0, 0, 0.5]], "relaxed_in": "r²SCAN", "starting_structure": "a calculated one from the Open Quantum Materials Database"}, "ground_state": {"method": "r²SCAN", "program": "our DFT code", "energy_above_hull_meV_per_atom": 0, "magnetic_order": "none"}, "notes_on_the_results": {"notes": ["Within 1.5 eV of the Fermi level the density of states, per eV and atom and averaged over about 0.1 eV, is highest (1.72) at the lower end of that range. Within 1.5 eV of the Fermi level it is lowest (0.12) at +0.65 eV."]}, "run_times": {"this_property": ["Our DFT code, r²SCAN single point with density of states (7 atoms, 405 k-points, 2,601-point k-mesh for the density of states): 35 s on 4 vCPUs (AMD EPYC)."]}}